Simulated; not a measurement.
{"series": "Knocking atoms off bare β-Si₃N₄(10-10), then modified (added HF: 9 in the cell, or 6.8 per nm²), along the normal", "what_changes": "the kicked atoms", "about": "These values are gathered from the members' own records, and the series may have further members that aren't given here. A pair of members is compared in the methods that have both. The methods disagree on it if two put it in opposite orders, each by more than any stated margin, and it's otherwise too close to tell if one is within that margin. Signs are counted likewise. A percentage is null where the mean size is within the margin. Agreement between methods doesn't show that they're right.", "quantities": [{"quantity": "the least kick that takes it off, in eV", "methods_and_checks": ["Molecular dynamics in r²SCAN in VASP, on few k-points, with each threshold found to within 3%. Where surfaces are compared, each has one site, chosen for its few bonds to the host, and beside a foreign atom if any is. It needn't be the easiest site. A group's atoms all get the same velocity, and the threshold for a recoil of just one of them could be quite different. A sample was searched again in other functionals. Three thresholds in r²SCAN were checked against electron-beam damage. A threshold's largest part is the energy to free an atom, which was checked by 24 elements' cohesive energies, without zero-point or spin–orbit terms. In r²SCAN those are a mean of 0.36 eV (6%) off, and the differences between elements 0.51 eV (25%), of which 94% have the right sign. The three thresholds meet the marks that were set beforehand, and those differences miss theirs, of 20%. Neither check has a surface of this sort, so it's unchecked."], "members": [{"member": "NH₃ from atom 67, with 0 bonds to the rest", "note": "Its own record lists doubts.", "r²SCAN": 0.48}, {"member": "Si from atom 71, with 4 bonds to F and N", "note": "SiF₂ leaves.", "r²SCAN": 16.3}, {"member": "SiF₂ from atom 71, with 2 bonds to N", "r²SCAN": 13.2}]}, {"quantity": "the frozen removal energy, in eV", "methods_and_checks": ["In VASP, on few k-points. The energy to take the kicked atoms far away with every atom frozen, theirs and the slab's, as single points on the r²SCAN structure. The slab and the free atoms are each neutral, and each the lowest that a few starting spins led to. The other methods start from r²SCAN's electronic states, and only rVV10 has long-range dispersion. Nothing relaxes, so it's more than a desorption energy. It can't be measured."], "members": [{"member": "NH₃ from atom 67, with 0 bonds to the rest", "note": "Its own record lists doubts.", "r²SCAN": 0.55, "r²SCAN+rVV10": 0.66, "PBEsol": 0.55, "RPBE": 0.3, "HSE06": 0.47}, {"member": "Si from atom 71, with 4 bonds to F and N", "r²SCAN": 19.75, "r²SCAN+rVV10": 19.91, "PBEsol": 19.73, "RPBE": 17.89, "HSE06": 20.3}, {"member": "SiF₂ from atom 71, with 2 bonds to N", "r²SCAN": 8.16, "r²SCAN+rVV10": 8.44, "PBEsol": 8.22, "RPBE": 6.95, "HSE06": 8.08}], "agreement": {"margin": 0.1, "all methods": {"on_each_member's_sign": {"agree": 3, "disagree": 0}, "on_each_pair's_order": {"agree": 3, "disagree": 0}}, "r²SCAN+rVV10 against r²SCAN": {"on_each_member's_sign": {"agree": 3, "disagree": 0}, "on_each_pair's_order": {"agree": 3, "disagree": 0}, "mean_difference": 0.183, "mean_absolute_difference_as_percent_of_the_mean_size": 1.9, "mean_absolute_difference_in_changes_between_members_as_percent_of_their_mean_size": 0.9}, "PBEsol against r²SCAN": {"on_each_member's_sign": {"agree": 3, "disagree": 0}, "on_each_pair's_order": {"agree": 3, "disagree": 0}, "mean_difference": 0.0133, "mean_absolute_difference_as_percent_of_the_mean_size": 0.3, "mean_absolute_difference_in_changes_between_members_as_percent_of_their_mean_size": 0.4}, "RPBE against r²SCAN": {"on_each_member's_sign": {"agree": 3, "disagree": 0}, "on_each_pair's_order": {"agree": 3, "disagree": 0}, "mean_difference": -1.11, "mean_absolute_difference_as_percent_of_the_mean_size": 11.7, "mean_absolute_difference_in_changes_between_members_as_percent_of_their_mean_size": 8.4}, "HSE06 against r²SCAN": {"on_each_member's_sign": {"agree": 3, "disagree": 0}, "on_each_pair's_order": {"agree": 3, "disagree": 0}, "mean_difference": 0.13, "mean_absolute_difference_as_percent_of_the_mean_size": 2.5, "mean_absolute_difference_in_changes_between_members_as_percent_of_their_mean_size": 3.3}}}]}